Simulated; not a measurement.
{"material": "YNi₃ on 6H-SiC(000-1)", "family": "contacts to silicon carbide", "design": {"semiconductor": "6H-SiC", "face": "(000-1)", "contact": "YNi3"}, "name": "YNi₃ on 6H-SiC(000-1)", "semiconductor": "6H-SiC", "semiconductor_face": "(000-1)", "contact": "YNi3", "contact_structure": "relaxed from COD 2310248", "contact_space_group": "R-3m", "spin": "none, so any magnetic order is left out", "terminating_element": null, "segregated_element": null, "method": "Periodic cells of alternating semiconductor and contact, each with two interfaces and its own orientation of the contact, which takes the strain. The learned potential PET-MAD chose each cell's endings and arrangement. Our DFT code then relaxed all but the semiconductor's middle in r²SCAN (PAW, 480 eV). A barrier joins r²SCAN's Fermi level to the bulk's HSE06 band edges through the electrostatic potential in that middle, with spin–orbit coupling in the valence edge. It is the named face's, and the interface energy is the mean of that face's and the opposite one's. The interface energy is against the bulk semiconductor and the strained contact, whose strain energy is the learned potential's, at the chemical potentials given, which are in the middle of any range that is left free, and against the pure element for any added atoms. That with no reservoir has each cell at the potentials that favour it least, of those that the two crystals allow. A relaxation has settled once its forces are under 0.12 eV/Å and the next step promises under 0.03 eV, or once they are under 0.35 eV/Å and two steps have gained under 0.03 eV.", "check_against_measurements": {"summary": "This method failed its comparison with measurements on such contacts. Against 8 published barriers of cleanly laid or reacted contacts on bare 6H-SiC, it was 0.39 eV off (root mean square), and 0.18 eV too high on average. Seven more, on oxygen-covered 3C-SiC, were 0.71 eV too low. Over all 15, the difference between two contacts was 0.51 eV off, which is worse than the 0.41 eV of predicting none, and had the right sign in only 12 of 23 pairs that differ by 0.2 eV or more. Most compounds, and interface energies, are unchecked. The calculated gaps are 0.11 to 0.14 eV under the measured ones in Hara's thesis (Kyoto University). So these values are this method's, and aren't known to be a real contact's.", "properties": {}}, "notes": ["with one cell, the barrier is that of the arrangement found, and another search could give a different one", "on this polar face the barrier is rough, as the potential's slope in the semiconductor's middle is followed in a straight line to the face", "every interface is clean and at 0 K; the search lets the outer 3 to 4 Å of each crystal mix, which for a reactive metal can take up most or all of the contact, as that may be only 11 Å thick", "the search is short and can miss the lowest arrangement, and the barriers have no image lowering or band bending", "the k-mesh is shifted to leave out the zone's centre, so states at a band's very edge aren't sampled; a negative barrier means that the Fermi level lies in the band, and its size is rough", "VASP supplied the band edges' small steps from the k-mesh to the true extrema, and the spin–orbit shift", "the search could add or remove outer atoms, so the element that meets the contact needn't be the one that usually ends this face"], "electron_barrier_eV": 0.81, "hole_barrier_eV": 2.1, "hse06_band_gap_eV": 2.91, "interface_energy_J_per_m2": 1.04, "interface_energy_with_no_reservoir_J_per_m2": 1.61, "values_are": "means over the cells", "cells_without_a_result": 0, "barrier_standard_error_eV": 0.27, "barrier_standard_error_is": "from the 0.27 eV by which such a contact's cells usually scatter", "chemical_potentials_against_the_elements_eV": {"Si": -0.36, "C": -0.36, "Y": -0.72, "Ni": -0.24}, "cells": [{"contact_face": "(0001)", "contact_strains_percent": [-4.7, -4.7], "area_angstrom2": 57.4, "formula": "C56Ni68Si64Y21", "electron_barrier_eV": 0.81, "hole_barrier_eV": 2.1, "interface_energy_J_per_m2": 1.04, "rough_electron_barrier_at_the_opposite_face_eV": 1.36, "k_mesh": [4, 4, 1], "largest_force_eV_per_angstrom": 0.054, "relaxation_settled": true, "thickest_mixed_layer_angstrom": 1.4, "contact_atoms": 89, "contact_atoms_over_3.6_angstrom_from_the_semiconductors": 63, "structure_from_the_learned_potential": {"lattice_angstrom": [[6.153, 5.329, 0.0], [-7.692, 2.664, 0.0], [4.011, 1.732, 42.748]], "species": ["Ni", "Ni", "Ni", "Ni", "Ni", "Ni", "Ni", "Ni", "Ni", "Si", "Y", "Y", "Y", "Ni", "Ni", "Ni", "Ni", "Ni", "Si", "Si", "Si", "Si", "Si", "Si", "Si", "C", "C", "C", "C", "C", "C", "C", "Si", "Si", "Si", "Si", "Si", "Si", "Si", "C", "C", "C", "C", "C", "C", "C", "Si", "Si", "Si", "Si", "Si", "Si", "Si", "C", "C", "C", "C", "C", "C", "C", "Si", "Si", "Si", "Si", "Si", "Si", "Si", "C", "C", "C", "C", "C", "C", "C", "Si", "Si", "Si", "Si", "Si", "Si", "Si", "C", "C", "C", "C", "C", "C", "C", "Si", "Si", "Si", "Si", "Si", "Si", "Si", "C", "C", "C", "C", "C", "C", "C", "Si", "Si", "Si", "Si", "Si", "Si", "Si", "C", "C", "C", "C", "C", "C", "C", "Si", "Si", "Si", "Si", "Si", "Si", "Si", "C", "C", "C", "C", "C", "C", "C", "Si", "Si", "Si", "Si", "Si", "Si", "Si", "Ni", "Ni", "Ni", "Ni", "Ni", "Ni", "Ni", "Ni", "Ni", "Ni", "Ni", "Ni", "Ni", "Ni", "Ni", "Y", "Y", "Y", "Ni", "Ni", "Ni", "Ni", "Ni", "Ni", "Ni", "Ni", "Ni", "Y", "Y", "Y", "Ni", "Ni", "Ni", "Y", "Y", "Y", "Ni", "Ni", "Ni", "Ni", "Ni", "Ni", "Ni", "Ni", "Ni", "Ni", "Ni", "Ni", "Y", "Y", "Y", "Ni", "Ni", "Ni", "Ni", "Ni", "Ni", "Ni", "Ni", "Ni", "Ni", "Ni", "Ni", "Y", "Y", "Y", "Ni", "Ni", "Ni", "Y", "Y", "Y"], "cartesian_positions_angstrom": [[0.607, 1.817, -14.997], [1.375, 4.04, -15.002], [-4.771, 4.928, -14.981], [-1.692, 1.402, -14.868], [2.149, 6.241, -14.861], [-3.266, 3.156, -14.852], [-0.177, 5.794, -14.815], [-1.677, 7.594, -14.813], [-2.483, 5.397, -14.789], [1.64, 2.696, -13.056], [3.834, 4.591, -13.068], [-1.074, 3.692, -13.045], [-5.573, 2.508, -13.02], [-3.002, 1.826, -12.806], [-0.19, 1.23, -12.792], [1.247, 4.996, -12.776], [-3.865, 4.552, -12.733], [-1.527, 6.234, -11.818], [-0.01, 1.724, -10.527], [1.506, 4.481, -10.518], [-3.072, 1.783, -10.509], [-4.56, 4.463, -10.498], [-1.59, 4.464, -10.284], [-0.001, 7.061, -10.271], [4.65, 4.46, -10.271], [-0.01, 3.531, -9.849], [-6.126, 3.562, -9.837], [3.054, 3.575, -9.824], [-1.539, 0.908, -9.746], [1.559, 6.216, -9.744], [-3.093, 3.542, -9.729], [-1.541, 6.216, -9.64], [-0.002, 3.546, -7.913], [-6.144, 3.558, -7.906], [3.068, 3.561, -7.9], [-1.537, 0.904, -7.867], [1.552, 6.212, -7.866], [-3.089, 3.547, -7.858], [-1.538, 6.218, -7.775], [1.536, 2.666, -7.279], [-1.535, 2.675, -7.249], [3.085, 5.326, -7.247], [-4.624, 2.662, -7.246], [0.012, 5.314, -7.245], [0.009, 0.019, -7.244], [-3.096, 5.33, -7.24], [-4.618, 2.664, -5.352], [-3.086, 5.329, -5.345], [-1.536, 2.669, -5.353], [0.007, 5.321, -5.347], [0.006, 0.01, -5.347], [1.539, 2.666, -5.365], [3.08, 5.328, -5.352], [-6.15, 3.558, -4.719], [3.072, 3.554, -4.72], [-3.078, 3.552, -4.72], [-1.537, 6.217, -4.724], [-1.537, 0.89, -4.72], [0.003, 3.549, -4.719], [1.54, 6.217, -4.72], [-6.153, 3.553, -2.831], [3.077, 3.553, -2.831], [-3.077, 3.553, -2.831], [-1.538, 6.217, -2.831], [-1.538, 0.888, -2.831], [0.0, 3.553, -2.831], [1.538, 6.217, -2.831], [0.0, 1.776, -2.204], [1.538, 4.441, -2.204], [-4.615, 4.441, -2.204], [4.615, 4.441, -2.204], [-3.077, 1.776, -2.204], [-1.538, 4.441, -2.204], [0.0, 7.105, -2.204], [0.0, 1.776, -0.317], [1.538, 4.441, -0.317], [-4.615, 4.441, -0.317], [4.615, 4.441, -0.317], [-3.077, 1.776, -0.317], [-1.538, 4.441, -0.317], [0.0, 7.105, -0.317], [-4.615, 2.664, 0.307], [-3.077, 5.329, 0.307], [-1.538, 2.664, 0.307], [0.0, 5.329, 0.307], [0.0, 0.0, 0.307], [1.538, 2.664, 0.307], [3.077, 5.329, 0.307], [-4.615, 2.664, 2.2], [-3.077, 5.329, 2.2], [-1.538, 2.664, 2.2], [0.0, 5.329, 2.2], [0.0, 0.0, 2.2], [1.538, 2.664, 2.2], [3.077, 5.329, 2.2], [0.0, 1.776, 2.831], [1.538, 4.441, 2.831], [-4.615, 4.441, 2.831], [4.615, 4.441, 2.831], [-3.077, 1.776, 2.831], [-1.538, 4.441, 2.831], [0.0, 7.105, 2.831], [0.018, 1.778, 4.726], [1.536, 4.444, 4.7], [-4.621, 4.421, 4.726], [4.612, 4.434, 4.7], [-3.072, 1.774, 4.7], [-1.538, 4.438, 4.717], [-0.013, 7.118, 4.726], [-6.154, 3.551, 5.437], [3.069, 3.538, 5.316], [-3.071, 3.537, 5.353], [-1.553, 6.217, 5.352], [-1.525, 0.885, 5.316], [0.009, 3.562, 5.353], [1.531, 6.228, 5.316], [-1.51, 0.882, 7.176], [1.526, 6.241, 7.176], [3.059, 3.526, 7.176], [-1.577, 6.22, 7.235], [-3.063, 3.513, 7.236], [0.024, 3.58, 7.236], [-6.153, 3.549, 7.397], [3.076, 5.326, 7.696], [-3.118, 5.289, 7.835], [-1.486, 2.644, 7.835], [-0.012, 5.38, 7.835], [6.095, 5.298, 7.949], [-4.562, 2.625, 7.949], [1.543, 2.725, 7.949], [3.075, 5.328, 9.493], [-3.334, 5.155, 9.688], [-0.022, 5.638, 9.689], [-1.258, 2.528, 9.689], [5.809, 5.147, 9.888], [-4.286, 2.455, 9.889], [1.555, 3.051, 9.889], [-2.602, 3.572, 11.048], [-1.76, 5.794, 11.049], [-0.254, 3.952, 11.05], [-2.076, 1.041, 11.088], [3.477, 3.938, 11.088], [1.672, 5.672, 11.09], [0.325, 1.573, 11.103], [-4.952, 4.258, 11.103], [-6.142, 2.155, 11.104], [-1.057, 2.022, 13.118], [-3.87, 5.234, 13.116], [0.317, 6.068, 13.12], [-1.537, 4.441, 13.15], [-6.153, 3.55, 13.144], [3.075, 5.329, 13.15], [-2.105, 7.292, 13.241], [-3.721, 2.526, 13.243], [1.214, 3.505, 13.243], [-2.805, 4.877, 15.225], [0.255, 1.358, 15.168], [1.776, 5.753, 15.174], [-0.527, 5.318, 15.227], [-5.104, 4.428, 15.168], [-2.059, 0.913, 15.172], [-1.284, 3.124, 15.226], [-5.919, 2.206, 15.169], [3.359, 3.99, 15.172], [-2.052, 7.113, 16.633], [1.034, 3.547, 16.632], [-3.596, 2.658, 16.632], [-1.538, 4.438, 17.374], [-6.153, 3.551, 17.322], [3.076, 5.326, 17.32], [-1.026, 1.778, 18.074], [0.51, 6.212, 18.073], [-4.098, 5.326, 18.074], [-0.256, 3.995, 19.503], [-4.873, 3.108, 19.49], [4.355, 4.886, 19.491], [-1.795, 5.772, 19.504], [1.283, 2.219, 19.491], [-3.335, 1.33, 19.49], [-2.565, 3.551, 19.503], [-7.178, 2.666, 19.493], [2.051, 4.441, 19.492], [-2.051, 7.11, 21.502], [1.032, 3.55, 21.509], [-3.592, 2.66, 21.508], [-1.023, 1.775, 21.518], [0.51, 6.216, 21.517], [-4.097, 5.33, 21.518], [-1.536, 4.431, 21.534], [-6.144, 3.558, 21.53], [3.07, 5.332, 21.53], [4.357, 4.884, 23.532], [-0.254, 3.993, 23.548], [-4.868, 3.108, 23.55], [-7.178, 2.666, 23.531], [2.049, 4.44, 23.549], [-2.565, 3.548, 23.549], [-1.792, 5.771, 23.531], [1.284, 2.222, 23.551], [-3.336, 1.334, 23.55], [-1.026, 1.765, 24.965], [0.505, 6.22, 24.963], [-4.09, 5.332, 24.965], [-2.047, 7.102, 25.647], [1.024, 3.552, 25.716], [-3.59, 2.661, 25.739], [-1.534, 4.41, 26.398], [-6.126, 3.566, 26.385], [3.047, 5.343, 26.391]]}, "structure_relaxed_in_r2scan": {"lattice_angstrom": [[6.153, 5.329, 0.0], [-7.692, 2.664, 0.0], [4.032, 1.725, 42.865]], "species": ["Ni", "Ni", "Ni", "Ni", "Ni", "Ni", "Ni", "Ni", "Ni", "Si", "Y", "Y", "Y", "Ni", "Ni", "Ni", "Ni", "Ni", "Si", "Si", "Si", "Si", "Si", "Si", "Si", "C", "C", "C", "C", "C", "C", "C", "Si", "Si", "Si", "Si", "Si", "Si", "Si", "C", "C", "C", "C", "C", "C", "C", "Si", "Si", "Si", "Si", "Si", "Si", "Si", "C", "C", "C", "C", "C", "C", "C", "Si", "Si", "Si", "Si", "Si", "Si", "Si", "C", "C", "C", "C", "C", "C", "C", "Si", "Si", "Si", "Si", "Si", "Si", "Si", "C", "C", "C", "C", "C", "C", "C", "Si", "Si", "Si", "Si", "Si", "Si", "Si", "C", "C", "C", "C", "C", "C", "C", "Si", "Si", "Si", "Si", "Si", "Si", "Si", "C", "C", "C", "C", "C", "C", "C", "Si", "Si", "Si", "Si", "Si", "Si", "Si", "C", "C", "C", "C", "C", "C", "C", "Si", "Si", "Si", "Si", "Si", "Si", "Si", "Ni", "Ni", "Ni", "Ni", "Ni", "Ni", "Ni", "Ni", "Ni", "Ni", "Ni", "Ni", "Ni", "Ni", "Ni", "Y", "Y", "Y", "Ni", "Ni", "Ni", "Ni", "Ni", "Ni", "Ni", "Ni", "Ni", "Y", "Y", "Y", "Ni", "Ni", "Ni", "Y", "Y", "Y", "Ni", "Ni", "Ni", "Ni", "Ni", "Ni", "Ni", "Ni", "Ni", "Ni", "Ni", "Ni", "Y", "Y", "Y", "Ni", "Ni", "Ni", "Ni", "Ni", "Ni", "Ni", "Ni", "Ni", "Ni", "Ni", "Ni", "Y", "Y", "Y", "Ni", "Ni", "Ni", "Y", "Y", "Y"], "cartesian_positions_angstrom": [[0.58, 1.821, -15.038], [1.355, 4.042, -15.038], [-4.793, 4.929, -15.032], [-1.722, 1.398, -14.877], [2.139, 6.245, -14.864], [-3.286, 3.146, -14.852], [-0.185, 5.799, -14.992], [-1.706, 7.604, -15.012], [-2.504, 5.382, -14.995], [1.616, 2.688, -13.106], [3.941, 4.49, -13.146], [-1.084, 3.822, -13.12], [-5.73, 2.446, -13.1], [-3.019, 1.814, -12.818], [-0.259, 1.32, -12.792], [1.35, 4.983, -12.773], [-3.966, 4.443, -12.751], [-1.531, 6.22, -11.752], [-0.021, 1.731, -10.511], [1.521, 4.484, -10.5], [-3.07, 1.779, -10.5], [-4.558, 4.448, -10.492], [-1.571, 4.45, -10.282], [0.008, 7.071, -10.276], [4.64, 4.459, -10.278], [0.006, 3.531, -9.825], [-6.131, 3.566, -9.823], [3.058, 3.562, -9.809], [-1.546, 0.903, -9.743], [1.564, 6.22, -9.741], [-3.082, 3.534, -9.734], [-1.537, 6.215, -9.643], [0.004, 3.542, -7.903], [-6.141, 3.56, -7.901], [3.069, 3.557, -7.895], [-1.539, 0.9, -7.867], [1.555, 6.215, -7.865], [-3.082, 3.543, -7.862], [-1.536, 6.216, -7.791], [1.54, 2.664, -7.262], [-1.533, 2.671, -7.241], [3.085, 5.325, -7.239], [-4.62, 2.662, -7.24], [0.014, 5.315, -7.24], [0.01, 0.015, -7.241], [-3.09, 5.327, -7.237], [-4.617, 2.665, -5.35], [-3.083, 5.328, -5.347], [-1.534, 2.667, -5.351], [0.008, 5.321, -5.348], [0.006, 0.008, -5.349], [1.54, 2.664, -5.359], [3.08, 5.327, -5.351], [-6.15, 3.556, -4.715], [3.075, 3.553, -4.715], [-3.076, 3.552, -4.716], [-1.536, 6.217, -4.722], [-1.537, 0.89, -4.717], [0.004, 3.549, -4.715], [1.541, 6.217, -4.716], [-6.153, 3.553, -2.831], [3.077, 3.553, -2.831], [-3.077, 3.553, -2.831], [-1.538, 6.217, -2.831], [-1.538, 0.888, -2.831], [0.0, 3.553, -2.831], [1.538, 6.217, -2.831], [0.0, 1.776, -2.204], [1.538, 4.441, -2.204], [-4.615, 4.441, -2.204], [4.615, 4.441, -2.204], [-3.077, 1.776, -2.204], [-1.538, 4.441, -2.204], [0.0, 7.105, -2.204], [0.0, 1.776, -0.317], [1.538, 4.441, -0.317], [-4.615, 4.441, -0.317], [4.615, 4.441, -0.317], [-3.077, 1.776, -0.317], [-1.538, 4.441, -0.317], [0.0, 7.105, -0.317], [-4.615, 2.664, 0.307], [-3.077, 5.329, 0.307], [-1.538, 2.664, 0.307], [0.0, 5.329, 0.307], [0.0, 0.0, 0.307], [1.538, 2.664, 0.307], [3.077, 5.329, 0.307], [-4.615, 2.664, 2.2], [-3.077, 5.329, 2.2], [-1.538, 2.664, 2.2], [0.0, 5.329, 2.2], [0.0, 0.0, 2.2], [1.538, 2.664, 2.2], [3.077, 5.329, 2.2], [0.0, 1.776, 2.831], [1.538, 4.441, 2.831], [-4.615, 4.441, 2.831], [4.615, 4.441, 2.831], [-3.077, 1.776, 2.831], [-1.538, 4.441, 2.831], [0.0, 7.105, 2.831], [0.016, 1.78, 4.727], [1.536, 4.445, 4.703], [-4.62, 4.425, 4.727], [4.612, 4.437, 4.702], [-3.072, 1.776, 4.703], [-1.538, 4.441, 4.718], [-0.011, 7.118, 4.727], [-6.153, 3.552, 5.43], [3.07, 3.541, 5.314], [-3.071, 3.539, 5.349], [-1.553, 6.218, 5.348], [-1.526, 0.888, 5.314], [0.009, 3.564, 5.348], [1.532, 6.229, 5.315], [-1.512, 0.883, 7.177], [1.528, 6.24, 7.179], [3.06, 3.528, 7.178], [-1.574, 6.22, 7.234], [-3.063, 3.517, 7.235], [0.022, 3.579, 7.233], [-6.152, 3.55, 7.394], [3.077, 5.325, 7.696], [-3.116, 5.291, 7.828], [-1.487, 2.646, 7.827], [-0.012, 5.378, 7.827], [6.095, 5.298, 7.938], [-4.559, 2.625, 7.944], [1.541, 2.728, 7.94], [3.079, 5.324, 9.497], [-3.322, 5.176, 9.678], [-0.014, 5.619, 9.677], [-1.276, 2.528, 9.678], [5.819, 5.157, 9.869], [-4.289, 2.452, 9.879], [1.553, 3.034, 9.873], [-2.603, 3.581, 11.032], [-1.75, 5.805, 11.027], [-0.253, 3.946, 11.033], [-2.058, 1.031, 11.084], [3.445, 3.92, 11.087], [1.67, 5.703, 11.085], [0.328, 1.565, 11.095], [-4.951, 4.255, 11.089], [-6.14, 2.166, 11.089], [-1.062, 2.021, 13.116], [-3.876, 5.251, 13.123], [0.322, 6.068, 13.123], [-1.545, 4.451, 13.167], [-6.145, 3.552, 13.169], [3.076, 5.318, 13.16], [-2.102, 7.31, 13.204], [-3.724, 2.525, 13.212], [1.211, 3.505, 13.212], [-2.805, 4.874, 15.224], [0.254, 1.362, 15.163], [1.774, 5.757, 15.162], [-0.529, 5.325, 15.222], [-5.101, 4.433, 15.163], [-2.057, 0.918, 15.161], [-1.28, 3.132, 15.205], [-5.917, 2.204, 15.15], [3.365, 3.987, 15.153], [-2.053, 7.122, 16.615], [1.041, 3.548, 16.616], [-3.599, 2.654, 16.621], [-1.535, 4.435, 17.379], [-6.15, 3.551, 17.328], [3.075, 5.323, 17.33], [-1.025, 1.783, 18.08], [0.505, 6.211, 18.082], [-4.092, 5.323, 18.081], [-0.252, 3.996, 19.511], [-4.871, 3.106, 19.497], [4.358, 4.885, 19.49], [-1.793, 5.772, 19.522], [1.284, 2.22, 19.51], [-3.334, 1.331, 19.509], [-2.562, 3.549, 19.51], [-7.179, 2.668, 19.493], [2.052, 4.438, 19.498], [-2.055, 7.119, 21.518], [1.026, 3.56, 21.534], [-3.594, 2.672, 21.527], [-1.027, 1.776, 21.532], [0.511, 6.219, 21.536], [-4.1, 5.331, 21.534], [-1.533, 4.426, 21.546], [-6.146, 3.552, 21.541], [3.07, 5.322, 21.542], [4.354, 4.882, 23.554], [-0.254, 3.996, 23.586], [-4.872, 3.108, 23.574], [-7.178, 2.668, 23.556], [2.052, 4.436, 23.587], [-2.559, 3.55, 23.573], [-1.791, 5.772, 23.541], [1.283, 2.222, 23.565], [-3.337, 1.328, 23.556], [-1.039, 1.764, 24.994], [0.507, 6.229, 24.999], [-4.08, 5.321, 24.998], [-2.053, 7.102, 25.682], [1.026, 3.548, 25.755], [-3.589, 2.661, 25.736], [-1.506, 4.426, 26.453], [-6.159, 3.577, 26.426], [3.05, 5.31, 26.442]]}}], "notes_on_the_results": {"notes": ["the search could add or remove atoms at the chemical potentials given, as if from a reservoir, and the interface energy includes what that gained; had the two crystals been their only source, with pure elements left over, the same cells would give 1.61 J/m², or less if those elements reacted in turn"]}, "run_times": ["structure search with the learned potential PET-MAD, 2 runs (209 to 215 atoms): 1,093 to 1,288 s each on 16 vCPUs (AMD EPYC).", "r²SCAN relaxation in our DFT code (209 atoms): 229 s on 16 vCPUs (Intel Xeon).", "r²SCAN single point in our DFT code (209 atoms): 3,822 s on 16 vCPUs (Intel Xeon)."]}